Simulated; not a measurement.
{"formula": "Cu3PO4", "space_group": "P-3m1", "property": "effective masses", "method": {"name": "r²SCAN without spin–orbit coupling or phonons, as the bare bands' conductivity masses, averaged over each edge's carriers at 300 K", "program": "The DFT code and BoltzTraP2 26.3.1"}, "notes": ["A carrier's mass is the harmonic mean over directions.", "The distance to the next band is the least at one k-point, among the states within 0.1 eV of the edge.", "The remaining notes are on the crystal's structure and ground state.", "r²SCAN binds monovalent Cu in oxides too weakly against divalent Cu and the metal, by about 0.1 eV for each Cu atom in our test against measurement. So it makes Cu₂O unstable against CuO and Cu, though the real one is stable.", "r²SCAN puts Cu's and Ag's filled d levels too high, so such a compound's gap is typically 0.8 to 1.5 eV too narrow, and can close."], "caution": "Some of these results are doubtful; see the notes after them.", "values": {"electron_mass_mₑ": 0.85, "electron_masses_by_direction_mₑ": {"in the ab plane": 0.59, "along c": 7.2}, "electron_density_of_states_mass_mₑ": 1.2, "effective_density_of_conduction_states_at_300_K_per_cm3": 3.5e+19, "conduction_bottom_at": "Γ", "distance_to_the_next_conduction_band_eV": 1.22, "hole_mass_mₑ": 3.7, "hole_masses_by_direction_mₑ": {"in the ab plane": 2.5, "along c": 40}, "hole_density_of_states_mass_mₑ": 10, "effective_density_of_valence_states_at_300_K_per_cm3": 8.4e+20, "valence_top_at": "M", "distance_to_the_next_valence_band_eV": 0.0}, "structure": {"cell": {"a": 6.308, "c": 5.272}, "sites": [["Cu", "6i", 0.1332, 0.8668, 0.2343], ["P", "2d", "1/3", "2/3", 0.8077], ["O", "2d", "1/3", "2/3", 0.0991], ["O", "6i", 0.2018, 0.7982, 0.6999]], "relaxed_in": "r²SCAN", "starting_structure": "a calculated one from the Open Quantum Materials Database"}, "ground_state": {"method": "r²SCAN", "program": "dft", "energy_above_hull_meV_per_atom": 98, "magnetic_order": "none"}, "notes_on_the_results": {"notes": ["The gap of these bands, 0.73 eV, is well under HSE06's with spin–orbit coupling, 1.96, so their edges may be other states than the real ones, or have other shapes."], "on_the_method": {"known_error": "We have no test on bands as narrow as its holes', whose masses depend strongly on the functional, and whose real carriers often hop as small polarons."}}, "run_times": {"this_property": ["r²SCAN single point with band energies (16 atoms, 150 k-points, bands at 51 k-points): 27 s on 4 vCPUs (Intel Xeon).", "r²SCAN single point with band energies, 4 runs (16 atoms, 150 k-points): from 7 s (bands at 142 k-points) to 15 s (bands at 320 k-points) on 16 vCPUs (AMD EPYC), summing to 47 s.", "BoltzTraP2, band interpolation and Boltzmann transport (16 atoms, 5 bands, 436 irreducible k-points): 7 s on 4 vCPUs (Intel Xeon).", "Together these used 15 vCPU-minutes."]}}